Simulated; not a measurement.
{"material": "amorphous Si₄₂Ge₂₇Se₂₆Te₅", "nominal_atomic_percent": {"Ge": 27.0, "Se": 26.0, "Si": 42.0, "Te": 5.0}, "how_its_cells_were_made": "A learned potential (a NEP) cooled 6 melts of about 100 atoms (starting temperature 1200 K) at 0.7 K/ps, under 0.3 GPa, and another, PET-MAD, annealed them. VASP, in r²SCAN+rVV10 without spin, then relaxed each glass's atoms and volume at 0 K. The melts were cooled under a load, which was chosen to bring six trial glasses near their measured densities. So fast a quench leaves more disorder than a real glass has, and the composition may really crystallise or unmix.", "cells": 6, "density": {"method": "The volume that VASP's r²SCAN+rVV10 gave after the learned potential's quench.", "known_error": "It was about 4% under the measured density in 32 chalcogenide glasses and films.", "g_per_cm3": 3.93}, "thermal_conductivity": {"method": "Calculated by the harmonic theory of Allen and Feldman, in r²SCAN+rVV10 without spin, by our plane-wave PAW DFT code. That relaxed each cell's atoms again at its volume, to 0.003 eV/Å, and found its force constants by perturbation theory, at 300 eV and Γ. They were interpolated to 4×4×4 wavevectors, with the long-ranged forces of the Born charges. Those forces are left out in cells 2, 4, 5 and 6, where the filled and empty levels at that k-point, which may be a defect's, lie within 0.5 eV, and the levels there are smeared by 0.05 eV. A mode's diffusivity sums its couplings to the others by the heat flux, and we gave that sum's delta function a Gaussian's standard deviation of 0.62 to 0.65 meV, which is four spacings of the lower half of the modes. The modes have Bose–Einstein statistics, and the structure is frozen at every temperature. Anharmonicity, the long free paths of sound waves, any electrons' heat and a film's interfaces are left out.", "known_error": "It usually reads low, and it failed its check on changes. For about 35 chalcogenide glasses and films at room temperature, it gave a median of about 0.75 of the measured value, and 0.6 to 1.15 for eight in ten. Most bulk selenides read about 0.7, as did Ge₂Sb₂Te₅, the best-measured film, while one laboratory's films and two Te-rich glasses mostly read high. It followed the changes among bulk Ge–Ga–Se glasses, but among like tellurides it did worse than assuming none. Other temperatures are unchecked, and many such glasses soften or crystallise below 600 K.", "numerical_tests": "In tests on about ten chalcogenide cells, another k-point moved the value at 300 K by up to 4%, and the recommended 500 eV by about 1% at most. Leaving out the Born charges' forces lowered it by 2 to 6%. VASP's force constants, with our own sum, gave 7% more in one cell. Twice the atoms moved GeSe₂'s by −1 ± 3%.", "at_300_k_w_per_m_k": 0.247, "its_standard_error_over_the_cells": 0.003, "by_cell_at_300_k_w_per_m_k": {"1": 0.248, "2": 0.24, "3": 0.256, "4": 0.244, "5": 0.253, "6": 0.242}, "thermal_diffusivity_at_300_k_mm2_per_s": 0.166, "by_temperature_w_per_m_k": {"100 K": 0.2, "150 K": 0.225, "200 K": 0.237, "250 K": 0.243, "300 K": 0.247, "400 K": 0.251, "500 K": 0.253, "600 K": 0.254}}, "minimum_thermal_conductivity": {"method": "Cahill and Pohl's formula, for comparison, with the speeds of sound from Voigt's averages of VASP's r²SCAN+rVV10 elastic constants. For those a learned potential proposed how the ions follow a strain.", "known_error": "It reads high. For about 35 chalcogenides, the value at 300 K was a median 1.3 times the measured one, and 1.1 to 2.1 for eight in ten. Such cells' Young's moduli average about 14% under the measured ones, so the speeds are probably a little low.", "longitudinal_and_transverse_speeds_km_per_s": [4.2, 2.43], "at_300_k_w_per_m_k": 0.57, "at_high_temperature_w_per_m_k": 0.6}, "thermodynamics": {"method": "Our harmonic sums over the same r²SCAN+rVV10 modes of our DFT code, at constant volume.", "known_error": "They weren't checked against measurements. They leave out anharmonicity, expansion, the glass transition and the configurational entropy.", "heat_capacity_j_per_g_k": {"100 K": 0.224, "150 K": 0.292, "200 K": 0.335, "250 K": 0.362, "300 K": 0.379, "400 K": 0.399, "500 K": 0.408, "600 K": 0.414}, "vibrational_entropy_at_300_k_j_per_k_and_mole_of_atoms": 30.9, "zero_point_energy_mev_per_atom": 41.4}, "vibrations": {"method": "Our sums over the same harmonic r²SCAN+rVV10 modes and Allen–Feldman diffusivities of our DFT code, with the cells pooled. A participation ratio is 1 where all atoms share a mode's energy equally.", "known_error": "They weren't checked against measurements. In four cells of various glasses, VASP's wavenumbers agreed within about 5 cm⁻¹ (root mean square). So small a cell describes the lowest band poorly, and overstates a localised mode's participation ratio.", "columns": ["per cent of the modes", "their mean diffusivity in mm²/s", "per cent of the conductivity at 300 K", "their mean participation ratio at Γ", "per cent of the infrared intensity at Γ, by the Born charges of cells 1 and 3"], "by_wavenumber_per_cm": {"0 to 50": [5.5, 0.54, 20.0, 0.18, 1.3], "50 to 100": [19.9, 0.274, 36.8, 0.35, 5.5], "100 to 150": [17.1, 0.196, 22.2, 0.4, 7.5], "150 to 200": [9.1, 0.145, 8.5, 0.31, 7.5], "200 to 250": [9.8, 0.089, 5.4, 0.23, 11.6], "250 to 300": [7.1, 0.053, 2.2, 0.18, 8.1], "300 to 350": [6.5, 0.039, 1.4, 0.13, 18.7], "350 to 400": [9.7, 0.038, 2.0, 0.12, 20.4], "400 to 450": [8.0, 0.028, 1.1, 0.1, 12.0], "450 to 500": [5.7, 0.016, 0.4, 0.07, 6.2], "500 to 550": [1.7, 0.004, 0.0, 0.04, 1.0]}}, "run_times": ["r²SCAN+rVV10 relaxation, perturbation theory with a field and Allen–Feldman sums in our DFT code, 2 runs (100 atoms): 652 to 706 s each on 16 vCPUs (AMD EPYC).", "r²SCAN+rVV10 relaxation, perturbation theory and Allen–Feldman sums in our DFT code, 4 runs (100 atoms): 554 to 637 s each on 16 vCPUs (AMD EPYC)."]}